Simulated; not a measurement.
{"formula": "ZnGa2SiAs4", "space_group": "I-42m", "property": "point defect", "of": {"defect": "Al on Zn's site"}, "method": {"name": "r²SCAN supercell at one k-point, searched from several starting structures in PBEsol, corrected for its size, and set against HSE06's band edges", "program": "VASP 6.6.1, with our DFT code for the band edges and the permittivity, and pydefect 0.10.1 for the correction", "known_error": "Twenty donors' levels were 0.15 eV from measured ones on average, but the seven deeper than 0.1 eV were 0.4 off and the worst 1.4; formation energies were 0.5 eV off for Schottky and Frenkel pairs, nearly all in halides, and a like calculation of neutral oxygen vacancies was 0.8 eV off."}, "notes": ["Charges from +1 to −1 were calculated, in a supercell of 48 atoms whose images lie 10.5 Å apart. There, at one mean-value k-point, away from Γ, VASP relaxed nine defect structures with PBEsol, and then, with r²SCAN, the best at each charge that the defect held. A relaxation stops, often at its first step in the second functional, once it is predicted to gain under 4 meV more in the first or 8 meV in the second, and that gain is counted. One that runs out of steps may have up to 50 meV left. The size correction (after Kumagai and Oba) uses a static permittivity of 13.1.", "Only the nearest neighbours are listed, so longer bonds may be left out.", "The remaining notes are on the crystal's structure and ground state.", "The gap in r²SCAN is typically 20 to 30% too narrow, by our tests."], "structure": {"cell": {"a": 5.637, "c": 11.126}, "sites": [["Zn", "2a", 0, 0, 0], ["Ga", "4d", 0, 0.5, 0.25], ["Si", "2b", 0, 0, 0.5], ["As", "8i", 0.2435, 0.2435, 0.3781]], "relaxed_in": "r²SCAN", "starting_structure": "a calculated one from the Alexandria database"}, "values": {"host_band_gap_eV": 1.68, "stable_charges": [1, 0], "transition_levels": [{"charges": "+1/0", "above_valence_band_eV": 1.67, "below_conduction_band_eV": 0.01, "kind": "shallow donor"}], "formation_energy_with_fermi_level_at_valence_band_top_eV": {"+1": -0.37, "0": 1.3, "-1": 3.41}, "formation_energy_with_fermi_level_in_mid_gap_eV": 0.47, "growth_for_these_energies": {"favours_the_defect": "most", "chemical_potentials_from_elements_at_0_K_eV": {"Al": -1.0, "Zn": -0.62}, "in_equilibrium_with": ["solid GaAs from the Materials Project", "solid AlAs from the Materials Project", "solid SiAs (structure by analogy)"]}}, "ground_state": {"method": "r²SCAN", "program": "our DFT code", "energy_above_hull_meV_per_atom": 1, "magnetic_order": "none"}, "notes_on_the_results": {"notes": ["Aligned by the mean electrostatic potential, HSE06's valence-band top lies 0.19 eV below r²SCAN's, and its conduction-band bottom 0.22 eV above r²SCAN's, whose gap is 1.27 eV with the supercell's settings. Unless it is said below, a deep level stays put while those edges move, so its depth changes by that edge's shift.", "The level (+1/0) is shallow: no deeper state of its electron was found by a search that began in PBEsol, and a hydrogen-like model with a calculated band mass of 0.1 free-electron masses binds it by under 0.01 eV. No negative state was found to be stable in the gap (though the crossing (+1/−1) lies only 0.21 eV inside the conduction band).", "At a charge of +1, it has 4 As at 2.47 Å, where Zn had 4 As at 2.45 Å.", "At a charge of −1 it or the atoms near it can rearrange, but the best such structure that was found misses being stable by 0.43 eV where it comes nearest: it has 4 As at 2.46 to 2.60 Å and 1 Ga at 2.64 Å, where Zn had 4 As at 2.45 Å, and lies 0.3 Å off the site, and one Ga atom has moved 1.3 Å towards the defect's site.", "With the Fermi level less than 0.37 eV above the valence-band top its energy is below zero, so it would form until it had pushed the Fermi level back."]}, "run_times": {"this_property": ["Our DFT code, r²SCAN single point (8 atoms, 75 k-points): 11 s on 4 vCPUs (AMD EPYC).", "Our DFT code, HSE06 single point with band energies (8 atoms, 5×5×5 k-mesh, bands at 3 k-points): 82 s on 16 vCPUs (AMD EPYC).", "Our DFT code, r²SCAN single point with band energies (8 atoms, 5×5×5 k-mesh, bands at 4 k-points): 11 s on 4 vCPUs (AMD EPYC).", "Our DFT code, r²SCAN DFPT Γ-point phonons, permittivity and Born charges with their ground state (8 atoms, 147 k-points, 8×8×8 k-mesh for the density and further k-points of its own for the field's response): 42 s on 16 vCPUs (AMD EPYC).", "pydefect, finite-size charge corrections, 8 runs: 2 to 5 s each on 4 vCPUs (AMD EPYC), summing to 24 s.", "Its runs, timed or not, include those on the perfect crystal, and any on an element, but not those behind its hull of competing phases."]}}